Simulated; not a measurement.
{"formula": "K8BaSe6", "space_group": "I-42m", "property": "relaxed structure and formation energy", "method": {"name": "r²SCAN+rVV10", "program": "dft"}, "notes": ["A learned potential took the relaxation's first steps, and DFT finished it. No distortion of lower symmetry was looked for, except any that an order of spins or orbitals brings, so the crystal may be unstable against one.", "The hull is built from a list of measured and predicted phases of these elements, in the same method. Most of those were relaxed by a learned potential and then loosely by DFT, which in a few left the potential's cell as it was.", "The states at the Fermi level are averaged over about 0.1 eV.", "A label such as Se1 counts that element's sites, in the structure's order.", "The formation energy is relative to bcc K, bcc Ba and trigonal Se.", "Our list of phases has no other structure of this formula, so none was compared."], "structure": {"cell": {"a": 12.957, "c": 5.593}, "sites": [["K", "16j", 0.0898, 0.2797, 0.2612], ["Ba", "2a", 0, 0, 0], ["Se", "4c", 0, 0.5, 0], ["Se", "8i", 0.1552, 0.1552, 0.7586]], "relaxed_in": "r²SCAN+rVV10", "before_relaxation": {"source": "a guess, made by putting other elements into a structure that a learned potential had relaxed, and scaling its cell", "space_group": "I-42m", "cell": {"a": 13.088, "c": 5.879}, "sites": [["K", "16j", 0.0889, 0.2795, 0.2647], ["Ba", "2a", 0, 0, 0], ["Se", "4c", 0, 0.5, 0], ["Se", "8i", 0.1509, 0.1509, 0.7724]]}}, "values": {"formation_energy_eV_per_atom": -1.372, "energy_above_hull_meV_per_atom": 27, "cohesive_energy_eV_per_atom": 3.09, "band_gap_eV": 0.0, "states_at_fermi_level_per_eV_per_atom": 0.24, "unenhanced_sommerfeld_coefficient_mJ_per_K2_per_mol_of_atoms": 0.58, "density_g_per_cm3": 3.27, "volume_Å3_per_atom": 31.3, "magnetic_order": "none", "dimensions_of_bonding": 3, "is_polar": false, "nearest_neighbours_Å": {"Se–Se": 2.8, "Ba–Se": 3.15, "K–Se": 3.33}, "neighbours": {"K": "6 Se at 3.33 to 3.56 Å and 2 K at 3.48 and 3.54 Å", "Ba": "4 Se at 3.15 Å [BaSe₄, with angles of 101 and 129°]", "Se1": "2 Se at 2.80 Å (180° apart) and 8 K (4 at 3.36 and 4 at 3.41 Å)", "Se2": "1 Ba at 3.15 Å and 8 K at 3.33 to 3.56 Å"}, "lowest_mixture_of_other_formulas": [{"formula": "K5Se3", "space_group": "I4/m", "share_of_atoms": 0.8, "formation_energy_eV_per_atom": -1.258, "structure_is_from": "the Materials Project"}, {"formula": "BaSe", "space_group": "Fm-3m", "share_of_atoms": 0.133, "formation_energy_eV_per_atom": -2.395, "structure_is_from": "the Materials Project"}, {"formula": "K2Se2", "space_group": "P-62m", "share_of_atoms": 0.067, "formation_energy_eV_per_atom": -1.11, "structure_is_from": "the Materials Project"}], "energy_above_that_mixture_meV_per_atom": 27}, "notes_on_the_results": {"notes": ["No moments survive from a start with parallel spins."], "on_the_method": {"known_error": "On compounds with a large volume per atom in our tests, it missed measured formation enthalpies by 0.06 eV per atom and volumes by 1.7% on average. Its competing phases and elements may have used any of our builds. Put on one zero, their energies agreed within 0.13 meV per atom in nine of ten, but about one magnetic run in fifty ended in another state."}}, "run_times": {"relaxation_and_ground_state": ["The learned potential PET-MAD, first guess at the structure, which DFT may not use (15 atoms): 15 s on 4 vCPUs (Intel Xeon).", "r²SCAN+rVV10 single point, 2 runs (15 atoms): 36 s (81 k-points, light settings) and 48 s (24 k-points, spin-polarised) on 4 vCPUs (Intel Xeon).", "r²SCAN+rVV10 single point, 2 runs (15 atoms): 21 s (81 k-points, spin-polarised, light settings) and 24 s (192 k-points) on 16 vCPUs (Intel Xeon).", "r²SCAN+rVV10 relaxation (15 atoms, 81 k-points, 5 steps): 33 s on 16 vCPUs (Intel Xeon).", "r²SCAN+rVV10 single point with band energies (15 atoms, 160 k-points, bands at 82 k-points): 41 s on 16 vCPUs (Intel Xeon).", "Together these used 38 vCPU-minutes."]}}